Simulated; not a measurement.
{"title": "Si₂H₆(g) → Si₂H₅* + H*, at the two atoms of one dimer (bare Si and bare Si) on Si(001)-2×1, with one Sb atom just under the site", "sort": "dissociative adsorption", "process": "epitaxy on Si from the vapour, or its doping, pretreatment or contamination", "equation": "Si₂H₆(g) → Si₂H₅* + H*", "surface": "Si(001)-2×1, with one Sb atom just under the site: rows of dimers, eight to a cell. It is clean. The site is the two atoms of one dimer (Si and Si), which are bare. In the equation, * marks a group on the surface.", "molecules": ["disilane"], "series": [{"series": "dissociative adsorption, as a guest atom changes (reaction: Si₂H₆(g) → Si₂H₅* + H*; crystal: Si; face: (001)-2×1; cover of the other sites: none; at the two atoms of one dimer (bare Si and bare Si))", "what_changes": "a guest atom", "here": "with one Sb atom just under the site"}, {"series": "dissociative adsorption, as the reaction changes (crystal: Si; face: (001)-2×1; cover of the other sites: none; a guest atom: with one Sb atom just under the site; at the two atoms of one dimer (bare Si and bare Si))", "what_changes": "the reaction", "here": "Si₂H₆(g) → Si₂H₅* + H*"}], "method": {"slab": "The slab has 7 atomic layers, and was built at the bulk's r²SCAN+rVV10 lattice constants. Its lowest two layers are held, as is the underside's ending of H. The top's reconstruction and cover were chosen, and weren't tested against others. For this record DFT relaxed all but the 64 held atoms of the slab's 144 (Si₁₁₁SbH₃₂), in a periodic cell of 15.37 by 15.37 Å at 90° (2.36 nm²) that is 27.5 Å high.", "dft": "Plane-wave PAW DFT in our DFT code, with a cutoff of 510 eV (around which the plane waves fade out), the single k-point (0.25, 0.25), Gaussian smearing of 0.02 eV and a dipole correction. Each gas is one molecule in a box, at the same cutoff. Structures were converged on r²SCAN+rVV10's own forces, to 0.03 eV/Å unless a doubt says otherwise, by our optimiser, in which a learned potential only chooses the next point. Each energy is then a single point with a search for lower electronic states, magnetic ones included. The values in HSE06-D3(BJ), rev-vdW-DF2 and RPBE are such single points on r²SCAN+rVV10's structures, and not those methods' own minima or saddles. RPBE has no dispersion term, so can put a state that dispersion binds, as it does a large adsorbed molecule, far too high.", "search": "Paths were searched with the potential PET-MAD (PET-MAD-S 1.6, learned from r²SCAN without spin), with D3(BJ) added. From 2 choices of reacting atoms it relaxed 220 poses with the bonds half made, tried to climb from 33 of them to saddles, and drove the bonds from 36 other starts, and found 20 paths, repeats included. Some of those tries were on this slab with its other bare atoms of group IV capped by H, since the potential can let them catch the fragments. A saddle from there was only a first guess on the bare slab. 3 of the lowest paths were then tried in DFT. The record gives one that runs downhill from the gas if there is one, and otherwise the lowest, preferring those without side reactions. Each saddle has a negative curvature in DFT, and was followed down on both sides. A lower path, or another reaction altogether, may exist. Any barrier between the gas and the path's start wasn't searched for in DFT.", "zero_point_terms": "They are harmonic, from the vibrations of 14 atoms at and around the reacting bonds, with all the others held. Each is for r²SCAN+rVV10's own states, and needn't suit a method whose value is between others.", "warnings": "The optimiser's points go through the program's interface for dynamics, which can warn of a trajectory's energy whenever the search jumps to an unrelated structure. A real change of electronic state at a given structure shows against its single point, and is then listed as a doubt."}, "known_errors": ["This sort of step missed our check against measurements. Against 3 measured activation energies of hydrides' and HCl's sticking on Si(001) and Ge(001), with zero-point terms added and the lowest of our mechanisms for each, r²SCAN+rVV10 was off by 0.33 eV on average (98% of their mean size), and too low in each. On the same structures the error was 0.26 eV (77%) in HSE06-D3(BJ), 0.21 eV (62%) in rev-vdW-DF2, 0.19 eV (57%) in RPBE. An apparent activation energy of sticking is only a rough measure of the saddle's energy from the gas.", "In 94 random steps of this kind, a second search with two to four times the tries found a path more than 0.1 eV lower, or one with no barrier, in 6, where barriers averaged 1.0 eV. Six slower ones hadn't ended, and neither search can find a mechanism that wasn't among its routes.", "On our structures, mostly of non-metals, VASP's single points repeated 133 of r²SCAN+rVV10's barriers to 0.008 eV on average (1% of their mean size), and 159 reaction energies to 0.012 eV (1%). A finer k-mesh moved such values by under 0.01 eV on average (under 1%), and by 0.17 eV at most.", "Energies are electronic ones, extrapolated to no smearing, with no zero-point, thermal or entropy terms and no spin–orbit coupling. They hold for this slab and coverage, and the slab's size wasn't varied for this case."], "doubts": ["Some of these results are doubtful; see the notes after them."], "reacting_bonds": {"site_and_mechanism": "Si₂H₅ goes to a surface Si atom and H to the other", "bonds_to_form": ["Si146–Si11", "H147–Si12"], "bonds_to_break": ["Si146–H147"]}, "outcome": "One saddle was found on the path.", "values": [{"quantity": "barrier", "definition": "The energy of the saddle less that of the adsorbed complex. The path itself starts 0.09 eV above the latter, and no barrier between those two was calculated.", "eV": {"r²SCAN+rVV10": 0.32, "HSE06-D3(BJ)": 0.41, "rev-vdW-DF2": 0.4, "RPBE": 0.21}, "agreement": "The slab's 3 methods with dispersion span 0.09 eV, or 28% of r²SCAN+rVV10's value.", "zero_point_term_to_add_eV": {"r²SCAN+rVV10": -0.01}}, {"quantity": "saddle's energy from the gas", "definition": "The energy of the saddle less that of the reactants apart. It's negative where the saddle lies below the gas's level.", "eV": {"r²SCAN+rVV10": -0.28, "HSE06-D3(BJ)": -0.37, "rev-vdW-DF2": -0.18, "RPBE": 0.39}, "agreement": "The slab's 3 methods with dispersion agree on the sign, and span 0.19 eV, or 68% of r²SCAN+rVV10's value. RPBE, without dispersion, has the opposite sign to r²SCAN+rVV10.", "zero_point_term_to_add_eV": {"r²SCAN+rVV10": 0.01}}, {"quantity": "reverse barrier", "definition": "The energy of the saddle less that of the path's end.", "eV": {"r²SCAN+rVV10": 2.09, "HSE06-D3(BJ)": 2.2, "rev-vdW-DF2": 1.9, "RPBE": 1.83}, "agreement": "The slab's 3 methods with dispersion span 0.30 eV, or 14% of r²SCAN+rVV10's value.", "zero_point_term_to_add_eV": {"r²SCAN+rVV10": -0.03}}, {"quantity": "largest rise", "definition": "Each method's own largest rise from one state to a later one, between the reactants and the products, among the states that it calculated. In r²SCAN+rVV10 it's from the adsorbed complex to the saddle.", "eV": {"r²SCAN+rVV10": 0.32, "HSE06-D3(BJ)": 0.41, "rev-vdW-DF2": 0.4, "RPBE": 0.39}, "agreement": "The slab's 3 methods with dispersion span 0.09 eV, or 28% of r²SCAN+rVV10's value.", "zero_point_term_to_add_eV": {"r²SCAN+rVV10": -0.01}}, {"quantity": "adsorption energy", "definition": "The energy of the adsorbed complex less that of the reactants apart. It's negative where the gas binds, before it reacts. Only places near the reacting sites were searched.", "eV": {"r²SCAN+rVV10": -0.59, "HSE06-D3(BJ)": -0.78, "rev-vdW-DF2": -0.57, "RPBE": 0.17}, "agreement": "The slab's 3 methods with dispersion agree on the sign, and span 0.21 eV, or 36% of r²SCAN+rVV10's value. RPBE, without dispersion, has the opposite sign to r²SCAN+rVV10.", "zero_point_term_to_add_eV": {"r²SCAN+rVV10": 0.02}}, {"quantity": "reaction energy", "definition": "The energy of the path's end less that of the reactants apart. It's negative where the step releases energy. The product is the minimum in which this path ends, and may not be the lowest.", "eV": {"r²SCAN+rVV10": -2.37, "HSE06-D3(BJ)": -2.58, "rev-vdW-DF2": -2.08, "RPBE": -1.44}, "agreement": "The slab's 3 methods with dispersion agree on the sign, and span 0.50 eV, or 21% of r²SCAN+rVV10's value. RPBE, without dispersion, has the same sign as r²SCAN+rVV10.", "zero_point_term_to_add_eV": {"r²SCAN+rVV10": 0.04}}, {"quantity": "reaction energy to the lowest product found", "definition": "The same equation's energy, to the lowest product of a separate search over sites and conformers, which a learned potential proposed and DFT relaxed. No path to that product was calculated. This case's series take this value. Its route or site, before it relaxed: Si₂H₅ goes to a surface Si atom and H to the other. In it Si11 is bonded to H147, Si27, Si12 and Sb23; Si12 is bonded to Si146, Si28, Si24 and Si11; Si146 is bonded to H149, H148, Si12 and Si145; H147 is bonded to Si11.", "eV": {"r²SCAN+rVV10": -2.65, "HSE06-D3(BJ)": -2.85, "rev-vdW-DF2": -2.33, "RPBE": -1.64}, "agreement": "The slab's 3 methods with dispersion agree on the sign, and span 0.52 eV, or 20% of r²SCAN+rVV10's value. RPBE, without dispersion, has the same sign as r²SCAN+rVV10."}], "rate_constants": {"about": "log₁₀ of rates in s⁻¹ over one saddle at one site, by harmonic transition-state theory. Each takes its method's energies, and r²SCAN+rVV10's quantum vibrations of the atoms that the zero-point terms cover, with those under 50 cm⁻¹ raised to that. The spread is that of the methods with dispersion. It isn't the whole error, since tunnelling, other paths, anharmonic motion and the other atoms' entropy are left out. None is given where a barrier is too low for the theory, or from a molecule that the method binds by under 3kT. They haven't been checked against measurements, and aren't rates of growth or etching.", "tables": [{"of": "From the gas over the saddle. It's for a free site and an ideal gas at 1 Torr, and holds while adsorbed molecules mostly desorb again. None is given where they would mostly fill the site.", "rates": [{"celsius": 400, "log10_per_second": {"r²SCAN+rVV10": 3.0, "HSE06-D3(BJ)": 3.8, "rev-vdW-DF2": 2.3, "RPBE": -1.9}, "spread_in_decades": 1.5}, {"celsius": 600, "log10_per_second": {"r²SCAN+rVV10": 2.7, "HSE06-D3(BJ)": 3.3, "rev-vdW-DF2": 2.1, "RPBE": -1.1}, "spread_in_decades": 1.2}, {"celsius": 800, "log10_per_second": {"r²SCAN+rVV10": 2.6, "HSE06-D3(BJ)": 3.0, "rev-vdW-DF2": 2.1, "RPBE": -0.5}, "spread_in_decades": 0.9}, {"celsius": 1000, "log10_per_second": {"r²SCAN+rVV10": 2.5, "HSE06-D3(BJ)": 2.9, "rev-vdW-DF2": 2.1, "RPBE": -0.1}, "spread_in_decades": 0.8}]}, {"of": "From the adsorbed complex over the saddle. The molecule can desorb instead, so this doesn't rank gases by how readily they react.", "rates": [{"celsius": 400, "log10_per_second": {"r²SCAN+rVV10": 9.8, "HSE06-D3(BJ)": 9.1, "rev-vdW-DF2": 9.2, "RPBE": null}, "spread_in_decades": 0.7}, {"celsius": 600, "log10_per_second": {"r²SCAN+rVV10": 10.3, "HSE06-D3(BJ)": 9.8, "rev-vdW-DF2": 9.8, "RPBE": null}, "spread_in_decades": 0.5}, {"celsius": 800, "log10_per_second": {"r²SCAN+rVV10": 10.6, "HSE06-D3(BJ)": 10.2, "rev-vdW-DF2": 10.2, "RPBE": null}, "spread_in_decades": 0.4}, {"celsius": 1000, "log10_per_second": {"r²SCAN+rVV10": 10.8, "HSE06-D3(BJ)": 10.5, "rev-vdW-DF2": 10.5, "RPBE": null}, "spread_in_decades": 0.3}]}, {"of": "Backwards from the path's end over the saddle.", "rates": [{"celsius": 400, "log10_per_second": {"r²SCAN+rVV10": -2.9, "HSE06-D3(BJ)": -3.7, "rev-vdW-DF2": -1.5, "RPBE": -0.9}, "spread_in_decades": 2.2}, {"celsius": 600, "log10_per_second": {"r²SCAN+rVV10": 0.7, "HSE06-D3(BJ)": 0.1, "rev-vdW-DF2": 1.8, "RPBE": 2.2}, "spread_in_decades": 1.7}, {"celsius": 800, "log10_per_second": {"r²SCAN+rVV10": 2.9, "HSE06-D3(BJ)": 2.4, "rev-vdW-DF2": 3.8, "RPBE": 4.2}, "spread_in_decades": 1.4}, {"celsius": 1000, "log10_per_second": {"r²SCAN+rVV10": 4.5, "HSE06-D3(BJ)": 4.0, "rev-vdW-DF2": 5.2, "RPBE": 5.5}, "spread_in_decades": 1.2}]}]}, "notes": ["HSE06-D3(BJ)'s values are less sure, since the program warned of the surface before the step, the saddle, the path's end and the adsorbed complex (dispersion reference change, gap may close)."], "states": {"about": "All of these are r²SCAN+rVV10's, unless a key names another method. An atom's number is its place in the cell, and a bonded neighbour is any atom within about 1.3 times the sum of the covalent radii, which at a saddle can be a mere contact. Energies count from the surface before the step, with any arriving gas far away. An imaginary wavenumber is from DFT's curvature along a direction that the optimiser's model gave, so its size is a lower limit. Stiff vibrations are the harmonic ones above 1300 cm⁻¹, of the atoms around the reacting bonds alone. Bader's charges are left out where their basins were doubtful, and on a slab with covalent bonds between like atoms, where their signs can mislead. Löwdin's are on another scale, and are too positive by the electrons that their orbitals miss, as their mean shows. Atoms' moments are Hirshfeld's. A slab's gap and edges are those of the whole thin slab at its k-points, surface states and underside included, so they aren't the material's own. Those points omit Γ, so they can overstate even the slab's gap, and serve only to compare states. Where a molecule has no bound empty level, its LUMO is a state of its box. The dipole is the whole cell's, and is positive where its positive end is on top.", "in_order": [{"state": "the surface before the step", "is": "a minimum", "bonded_neighbours_Å": {"Si11": "Si12 2.37, Si27 2.41, Sb23 2.64", "Si12": "Si28 2.31, Si24 2.33, Si11 2.37"}, "loewdin_charges_e": {"Si11": -0.12, "Si12": 0.15, "mean of all atoms": 0.04}, "moments_muB": {"cell": 1.0, "Si12": 0.24, "Si7": 0.13}, "gap_eV": {"r²SCAN+rVV10": 0.2, "HSE06-D3(BJ)": 0.33}, "band_edges_from_the_vacuum_eV": {"r²SCAN+rVV10": {"highest_filled": -4.92, "lowest_empty": -4.73}, "HSE06-D3(BJ)": {"highest_filled": -4.87, "lowest_empty": -4.54}}, "dipole_e_Å": -0.36}, {"state": "the arriving gas", "is": "a molecule of Si₂H₆", "lengths_Å": {"Si146–H147": 1.48}, "stiff_vibrations_per_cm": [2209, 2214, 2215, 2216, 2224, 2225], "bonded_neighbours_Å": {"Si146": "H149 1.48, H148 1.48, H147 1.48, Si145 2.34", "H147": "Si146 1.48"}, "loewdin_charges_e": {"Si146": 0.4, "H147": -0.07, "mean of all atoms": 0.05}, "homo_lumo_gap_eV": {"r²SCAN+rVV10": 7.19, "HSE06-D3(BJ)": 7.45}}, {"state": "the adsorbed complex", "is": "a minimum off the path, the lowest that was found with the gas whole, which may lie at another site", "energy_eV": -0.59, "lengths_Å": {"Si146–H147": 1.48, "H149–Si12": 1.76, "Si146–Si12": 3.13}, "stiff_vibrations_per_cm": [1825, 2211, 2220, 2225, 2235, 2255], "bonded_neighbours_Å": {"Si12": "H149 1.76, Si28 2.34, Si24 2.36, Si11 2.43", "Si146": "H148 1.48, H147 1.48, H149 1.57, Si145 2.34", "H147": "Si146 1.48", "H149": "Si146 1.57, Si12 1.76"}, "loewdin_charges_e": {"Si12": 0.23, "Si146": 0.51, "H147": -0.03, "H149": -0.09, "mean of all atoms": 0.04}, "moments_muB": {"cell": 1.0, "Si5": 0.11}, "gap_eV": {"r²SCAN+rVV10": 0.12, "HSE06-D3(BJ)": 0.17}, "dipole_e_Å": 0.02, "other_bonds_since_the_reactants": "Si12–H149 formed"}, {"state": "the path's start", "is": "a minimum", "energy_eV": -0.51, "lengths_Å": {"Si146–Si11": 3.48, "H147–Si12": 1.75, "Si146–H147": 1.57}}, {"state": "the saddle", "is": "a saddle", "energy_eV": -0.28, "lengths_Å": {"Si146–Si11": 2.77, "H147–Si12": 1.58, "Si146–H147": 1.78}, "angles_deg": {"H147–Si146–Si11": 79, "Si146–H147–Si12": 118}, "imaginary_wavenumber_per_cm": 155, "stiff_vibrations_per_cm": [1773, 2122, 2182, 2193, 2217, 2223], "bonded_neighbours_Å": {"Si11": "Si27 2.39, Si12 2.40, Si146 2.77, Sb23 2.60", "Si12": "H147 1.58, Si28 2.35, Si24 2.36, Si11 2.40, Si146 2.88", "Si146": "H148 1.48, H149 1.50, H147 1.78, Si145 2.34, Si11 2.77, Si12 2.88", "H147": "Si12 1.58, Si146 1.78"}, "loewdin_charges_e": {"Si11": -0.17, "Si12": 0.2, "Si146": 0.46, "H147": -0.04, "mean of all atoms": 0.04}, "moments_muB": {"cell": 1.0, "Si2": 0.12, "Si5": 0.11, "Si13": 0.11, "Si10": 0.11}, "gap_eV": {"r²SCAN+rVV10": 0.12, "HSE06-D3(BJ)": 0.18}, "dipole_e_Å": -0.08}, {"state": "the path's end", "is": "a minimum", "energy_eV": -2.37, "lengths_Å": {"Si146–Si11": 2.34, "H147–Si12": 1.49, "Si146–H147": 3.93}, "stiff_vibrations_per_cm": [2084, 2157, 2189, 2198, 2204, 2224], "bonded_neighbours_Å": {"Si11": "Si146 2.34, Si27 2.35, Si12 2.41, Sb23 2.59", "Si12": "H147 1.49, Si28 2.36, Si24 2.37, Si11 2.41", "Si146": "H148 1.49, H149 1.49, Si11 2.34, Si145 2.34", "H147": "Si12 1.49"}, "loewdin_charges_e": {"Si11": 0.03, "Si12": 0.16, "Si146": 0.27, "H147": -0.04, "mean of all atoms": 0.04}, "moments_muB": {"cell": 1.0, "Si7": 0.56}, "gap_eV": {"r²SCAN+rVV10": 0.46, "HSE06-D3(BJ)": 0.8}, "dipole_e_Å": -0.19}]}, "structures": {"about": "Positions in Å of the reacting groups and the atoms that hold them, with the vacuum along +z. The slab is periodic in its plane, so two bonded atoms may be printed a cell apart. The minima and saddles are r²SCAN+rVV10's.", "the path's start": "Si11 8.38 7.90 15.44; Si12 10.68 7.72 14.70; Sb23 7.74 5.86 13.91; Si24 11.42 5.68 13.77; Si27 7.82 9.54 13.79; Si28 11.45 9.73 13.79; Si145 9.43 6.19 18.38; Si146 11.05 7.74 17.68; H147 11.52 7.45 16.21; H148 10.62 9.16 17.66; H149 12.36 7.61 18.36; H150 10.08 5.28 19.36; H151 8.35 6.95 19.06; H152 8.88 5.40 17.26", "the saddle": "Si11 8.44 7.86 15.31; Si12 10.77 7.71 14.76; Sb23 7.74 5.82 13.85; Si24 11.44 5.67 13.77; Si27 7.81 9.57 13.78; Si28 11.44 9.74 13.77; Si145 8.41 5.97 18.18; Si146 10.05 7.52 17.54; H147 11.27 7.65 16.26; H148 9.75 8.92 17.89; H149 11.33 7.17 18.23; H150 8.84 5.14 19.34; H151 7.23 6.79 18.52; H152 8.07 5.05 17.06", "the path's end": "Si11 8.53 7.86 15.13; Si12 10.93 7.71 14.98; Sb23 7.77 5.72 13.89; Si24 11.42 5.69 13.84; Si27 7.81 9.61 13.74; Si28 11.43 9.68 13.80; Si145 5.39 7.15 17.26; Si146 7.62 7.88 17.28; H147 11.44 7.71 16.38; H148 7.74 9.25 17.84; H149 8.39 6.94 18.14; H150 4.81 7.08 18.62; H151 4.54 8.06 16.43; H152 5.34 5.80 16.64"}, "notes_on_the_results": {"doubts": ["The program warned of the lowest product in HSE06-D3(BJ) (dispersion reference change).", "The program warned of the electronic state or energy of the saddle (unconfirmed state).", "The program warned of the electronic state or energy of the adsorbed complex (unconfirmed state)."]}, "run_times": ["relaxations with the learned potential PET-MAD and D3(BJ) (144 atoms): 49 s on 8 vCPUs (Intel Xeon).", "r²SCAN+rVV10 relaxation in our DFT code, with the learned potential PET-MAD choosing the steps, 11 runs (144 to 152 atoms): 279 to 5,798 s each on 16 vCPUs (AMD EPYC, Intel Xeon, Intel Xeon Platinum 8259CL).", "r²SCAN+rVV10 single point in our DFT code, with a search for lower electronic states, 14 runs (144 to 152 atoms): 194 to 854 s each on 16 vCPUs (AMD EPYC, Intel Xeon).", "search for the step's paths with the learned potential PET-MAD and D3(BJ), 2 runs (152 to 166 atoms): 5,918 to 10,508 s each on 16 vCPUs (AMD EPYC).", "r²SCAN+rVV10 relaxation of a molecule in our DFT code, with the learned potential PET-MAD choosing the steps (8 atoms): 16 s on 8 vCPUs (AMD EPYC).", "r²SCAN+rVV10 single point of a molecule in our DFT code, with a search for lower electronic states (8 atoms): 25 s on 8 vCPUs (AMD EPYC).", "r²SCAN+rVV10 search for saddles and their ends in our DFT code, with the learned potential PET-MAD choosing the steps (152 atoms): 7,317 s on 16 vCPUs (Intel Xeon).", "rev-vdW-DF2 single point of a molecule in our DFT code, with a search for lower electronic states (8 atoms): 11 s on 8 vCPUs (AMD EPYC).", "RPBE single point of a molecule in our DFT code, with a search for lower electronic states (8 atoms): 6 s on 8 vCPUs (AMD EPYC).", "HSE06-D3(BJ) single point of a molecule in our DFT code, with a search for lower electronic states (8 atoms): 13 s on 8 vCPUs (AMD EPYC).", "rev-vdW-DF2 single point in our DFT code, with a search for lower electronic states, 2 runs (144 to 152 atoms): 170 to 184 s each on 16 vCPUs (AMD EPYC).", "RPBE single point in our DFT code, with a search for lower electronic states, 2 runs (144 to 152 atoms): 99 to 189 s each on 16 vCPUs (AMD EPYC, Intel Xeon).", "HSE06-D3(BJ) single point in our DFT code, with a search for lower electronic states (144 atoms): 27 s on one H200.", "rev-vdW-DF2 single points on 3 structures in our DFT code, with a search for lower electronic states (152 atoms): 643 s on 16 vCPUs (AMD EPYC).", "RPBE single points on 3 structures in our DFT code, with a search for lower electronic states (152 atoms): 463 s on 16 vCPUs (AMD EPYC).", "HSE06-D3(BJ) single points on 3 structures in our DFT code, with a search for lower electronic states (152 atoms): 68 s on one H200.", "r²SCAN+rVV10 force constants by finite differences in our DFT code, 4 runs (144 to 152 atoms): 1,352 to 3,172 s each on 16 vCPUs (AMD EPYC).", "r²SCAN+rVV10 force constants by finite differences in our DFT code (8 atoms): 80 s on 8 vCPUs (AMD EPYC).", "search for the lowest product with the learned potential PET-MAD and D3(BJ) (152 atoms): 609 s on 16 vCPUs (AMD EPYC).", "HSE06-D3(BJ) single point in our DFT code, with a search for lower electronic states (152 atoms): 763 s on 16 vCPUs (AMD EPYC)."]}